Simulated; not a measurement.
{"formula": "ScZr6Co2", "space_group": "Immm", "property": "plasma frequency and Fermi velocity", "method": {"name": "r²SCAN", "program": "The DFT code and BoltzTraP2 26.3.1", "known_error": "In our tests on 28 metals, its plasma frequencies missed the measured ones by 13% in the median and were mostly too high, most of all in the magnets Fe and FeSn, at 1.7 and 2.6 times the measured."}, "notes": ["BoltzTraP2 interpolated the bands from 1728 irreducible k-points. The sums over the Fermi surface are at 300 K, without spin–orbit coupling. The plasma frequency is Drude's, unscreened. All electrons are taken to have one mean free path λ, which isn't calculated. Correlations that make electrons heavier are left out.", "The remaining notes are on the crystal's structure and ground state.", "r²SCAN puts the magnetic metals Cr, Fe and Co too low in energy beside many of their compounds, so one that has been made can seem unstable, most of all where that element is among its competing phases."], "values": {"plasma_frequency_eV": 1.72, "rms_fermi_velocity_1e5_m_per_s": 1.37, "resistivity_times_mean_free_path_1e-16_ohm_m2": 25.0, "lowest_plasma_frequency_eV": 1.71, "highest_plasma_frequency_eV": 1.73, "resistivity_times_mean_free_path_along_best_axis_1e-16_ohm_m2": 24.6, "resistivity_times_mean_free_path_along_worst_axis_1e-16_ohm_m2": 25.4}, "structure": {"cell": {"a": 8.048, "b": 9.477, "c": 9.601}, "sites": [["Sc", "2a", 0, 0, 0], ["Sc", "2c", 0.5, 0.5, 0], ["Zr", "8l", 0, 0.2196, 0.2209], ["Zr", "8m", 0.2979, 0, 0.3079], ["Zr", "8n", 0.3074, 0.1989, 0], ["Co", "4g", 0, 0.3594, 0], ["Co", "4j", 0.5, 0, 0.1232]], "relaxed_in": "r²SCAN", "starting_structure": "a calculated one from the Alexandria database"}, "ground_state": {"method": "r²SCAN", "program": "dft", "energy_above_hull_meV_per_atom": 127, "magnetic_order": "none"}, "notes_on_the_results": {"notes": ["The plasma frequency is 1.73 eV along b, 1.73 along c and 1.71 along a, with a root mean square of 1.72. On their own k-mesh, these sums have 1.22 states per eV and atom at the Fermi level.", "The resistivity times λ is 24.6 × 10⁻¹⁶ Ω m² along b, 25.0 along a and 25.4 along c, with a harmonic mean of 25.0."]}, "run_times": {"this_property": ["r²SCAN single point with band energies, 11 runs (18 atoms, 5×5×5 k-mesh): from 16 s (bands at 46 k-points) to 88 s (bands at 576 k-points) on 16 vCPUs, summing to 10 min.", "BoltzTraP2, band interpolation and Boltzmann transport, 5 runs (18 atoms, 14 bands): from 4 s (46 irreducible k-points) to 26 s (1,728 irreducible k-points) on 4 vCPUs, summing to 43 s.", "Together these used 2.7 vCPU-hours."]}}